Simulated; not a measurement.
{"formula": "Mg5Pt", "space_group": "Pmma", "property": "electric field gradients and quadrupole couplings", "method": {"name": "r²SCAN", "program": "dft", "known_error": "These runs use's own PAW data, which differ from the ground state's."}, "notes": ["The gradients are for atoms at rest. Vzz is the tensor's principal value of largest size. A coupling is the size of eQVzz/h, for the isotope's tabulated quadrupole moment Q (Stone, IAEA, INDC(NDS)-0833, 2021). A site's number counts its element's sites in the structure's order.", "Spin–orbit coupling is left out, which can move the gradients at and beside Pt. In our tests it moved some heavy elements' by next to nothing, and Bi's in Bi₂Se₃ by over half.", "We haven't compared a gradient at Pt with measurement, so the known error doesn't cover it."], "caution": "Some of these results are doubtful; see the notes after them.", "structure": {"cell": {"a": 9.119, "b": 3.896, "c": 7.238}, "sites": [["Mg", "2a", 0, 0, 0], ["Mg", "2e", 0.25, 0, 0.4224], ["Mg", "2f", 0.25, 0.5, 0.0703], ["Mg", "4j", 0.0705, 0.5, 0.6889], ["Pt", "2e", 0.25, 0, 0.8048]], "relaxed_in": "r²SCAN", "starting_structure": "a calculated one from the Alexandria database"}, "values": {"sites": {"Mg1": {"Vzz_1e21_V_per_m2": -3.29, "asymmetry": 0.18, "isotope": "25Mg", "quadrupole_coupling_size_MHz": 15.8, "highest_NQR_line_MHz": 4.72}, "Mg2": {"Vzz_1e21_V_per_m2": -1.6, "asymmetry": 0.39, "isotope": "25Mg", "quadrupole_coupling_size_MHz": 7.68, "highest_NQR_line_MHz": 2.24}, "Mg3": {"Vzz_1e21_V_per_m2": 1.0, "asymmetry": 0.22, "isotope": "25Mg", "quadrupole_coupling_size_MHz": 4.83, "highest_NQR_line_MHz": 1.43}, "Mg4": {"Vzz_1e21_V_per_m2": 1.28, "asymmetry": 0.15, "isotope": "25Mg", "quadrupole_coupling_size_MHz": 6.14, "highest_NQR_line_MHz": 1.83}, "Pt": {"Vzz_1e21_V_per_m2": 12.0, "asymmetry": 0.14, "Vzz_axis": "along b"}}}, "ground_state": {"method": "r²SCAN", "program": "dft", "energy_above_hull_meV_per_atom": 74, "magnetic_order": "none"}, "notes_on_the_results": {"notes": ["At Pt, a coarser mesh of k-points changes the gradient by 8%.", "By Löwdin's projections in the DFT code, Pt's d orbitals hold 9.56 electrons, and dxy + dx²−y² − (dxz + dyz)/2 − dz² is −0.01, with z along the axis of Vzz. These counts move charge from anions to cations, so they compare only between sites with like neighbours, and to about 0.03 electron. A positive imbalance makes Vzz more positive, but uneven p orbitals, which aren't counted, often outweigh it.", "The gradient at Pt is what is left of large parts that cancel.", "At Mg1, Mg2, Mg3 and Mg4, a coarser mesh of k-points may change the gradient by up to a quarter, or by 0.04 × 10²¹ V/m² where it is small."]}, "run_times": {"this_property": ["r²SCAN single point with electric field gradients (12 atoms, 720 k-points): 86 s on 4 vCPUs (Intel Xeon).", "r²SCAN single point with electric field gradients on a coarser k-mesh as a check (12 atoms, 360 k-points): 16 s on 4 vCPUs (Intel Xeon).", "r²SCAN single point (12 atoms, 360 k-points): 12 s on 16 vCPUs (Intel Xeon).", "Together these used 10 vCPU-minutes."]}}